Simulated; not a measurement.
{"subject": "Segregation of Hf to the coincidence interface of Cu(111) with Ti-terminated TiN(111)", "series": ["Guests at the coincidence interface of Cu(111) with Ti-terminated TiN(111), in which the guest changes", "Hf at the interfaces of Cu (fcc), in which the other material or the faces that meet changes"], "method": "Plane-wave PAW r²SCAN, at a cutoff of 510 eV, with no spin–orbit coupling, zero-point energy or entropy. The periodic cell has 147 sites and one guest for every 0.66 nm² of the interface, 8.8 Å from its images. Its size is fixed, and its second interface, whose atoms are held, is 14.7 Å away across the Cu. The learned potential PET-MAD proposed forms at the interface from 19 starts. r²SCAN relaxed 6 of those forms, mostly the likeliest to be lowest. The perfect crystal, in a cell of 108 sites, was searched likewise. The starts had the guest both on sites and in holes, and an atom that it replaces goes to the perfect crystal. A guest beside a vacancy wasn't tried, and a large one may lie lower there. Nor was it tried on the sites of the TiN or inside that, where it may lie lower. Relaxations ran to 0.015 eV/Å, looser than the program's default, on 6 k-points with a Gaussian smearing of 0.25 eV. Each energy is a single point on 35 k-points, at a smearing of 0.15 eV, with a search for lower electronic states, extrapolated to no smearing. In those the program solves a few k-points and interpolates to the rest, which isn't its default, and the search's trials take a coarser mesh. The other cells' meshes are about as dense. The other methods are such single points on r²SCAN's lowest structures, scaled to their own volume of Cu: PBEsol (480 eV, lengths × 0.9964) and RPBE (480 eV, lengths × 1.0269). Neighbours are an element's atoms up to 1.25 times as far as its nearest. A Bader charge is left out where the program warned that the basins are ill-defined. A segregation energy is a form's energy less that of the guest's lowest form in the perfect crystal, so a negative one means that the interface binds it. Whether the guest would dissolve or precipitate isn't tested.", "known_errors": "In our tests on 6 cases at interfaces, twice the area moved the lowest segregation energy by 0.04 eV on average (8% of the mean size, and at most 0.11 eV), and the change in the work of separation by 0.07 eV on average (8% of the mean size, and at most 0.18 eV). Harder searches on other potentials found a form over 0.05 eV lower, in the bulk or at the interface, in none of 20 random cases, and on the faces in 4 of 20. None of those tests had a compound wire or SiO2. ", "lab_check": "Too few measurements could be compared to pass or fail our segregation energies at interfaces. Against the only one, a loosely measured enthalpy at Al's interface with Al₂O₃, r²SCAN bound the guest too weakly, by 57% of the measured size.", "clean_interface": {"method": "r²SCAN", "surface_cells_of_wire_and_partner": [4, 3], "angle_between_their_shortest_lattice_vectors_deg": 30.0, "wire_strain_percent": 0, "partner_principal_strains_percent": [-2.4, -2.4], "wire_thickness_A": 14.7, "partner_thickness_A": 9.6, "wire_atoms_in_a_full_layer": 12, "wire_atoms_added_at_the_interface": 0, "wires_outer_layers": [{"atoms": 12, "spacing_from_the_partners_first_layer_A": 2.27}], "pairs_across_the_interface": {"Cu-N": {"shortest_A": 3.52}, "Cu-Ti": {"shortest_A": 2.5, "within_3.5_A": {"pairs_per_nm2": 54.2, "mean_A": 2.87}}}, "work_of_separation_J_m2": 3.65, "work_of_parting_one_layer_within_the_wire_J_m2": 3.0, "found_by": "learned potentials' searches over translations and the number of the wire's atoms, with the lowest forms relaxed in r²SCAN. The orientation and termination were chosen, and the interface was kept sharp."}, "in_the_perfect_crystal": [{"form": "in place of Cu", "r²SCAN": {"site_without_the_guest": {"neighbours": "12 Cu at a mean 2.53 Å", "Voronoi_volume_A3": 11.4}, "guest_to_neighbours_A": {"Cu": [2.62, 2.62, 2.62, 2.62, 2.62, 2.62, 2.62, 2.62, 2.62, 2.62, 2.62, 2.62]}, "guest_Voronoi_volume_A3": 12.7, "largest_move_of_the_host_A": 0.09, "guest_Bader_charge_e": 1.55, "guest_Hirshfeld_moment_muB": 0.0}, "PBEsol": {"guest_Hirshfeld_moment_muB": 0.0}, "RPBE": {"guest_Hirshfeld_moment_muB": 0.0}}], "at_the_interface": [{"form": "in place of Cu, 1.2 Å from the plane (the roomiest site)", "such_places_per_nm2": 13.55, "r²SCAN": {"site_without_the_guest": {"neighbours": "9 Cu at a mean 2.54 Å and 2 Ti at a mean 2.81 Å", "Voronoi_volume_A3": 12.5}, "guest_to_neighbours_A": {"Cu": [2.55, 2.57, 2.62, 2.63, 2.64, 2.64, 2.64, 2.65, 2.65], "Ti": [2.64, 3.22, 3.27]}, "guest_Voronoi_volume_A3": 13.9, "largest_move_of_the_host_A": 0.24, "guest_Bader_charge_e": 1.17, "guest_Hirshfeld_moment_muB": 0.0, "segregation_energy_eV": -0.05}, "PBEsol": {"guest_Hirshfeld_moment_muB": 0.0}, "RPBE": {"guest_Hirshfeld_moment_muB": 0.0}}, {"form": "in place of Cu, 3.2 Å from the plane (the tightest site)", "such_places_per_nm2": 4.52, "r²SCAN": {"site_without_the_guest": {"neighbours": "12 Cu at a mean 2.53 Å", "Voronoi_volume_A3": 11.4}, "guest_to_neighbours_A": {"Cu": [2.59, 2.59, 2.59, 2.63, 2.63, 2.63, 2.63, 2.63, 2.64, 2.64, 2.64, 2.64]}, "guest_Voronoi_volume_A3": 12.8, "largest_move_of_the_host_A": 0.15, "guest_Bader_charge_e": 1.54, "guest_Hirshfeld_moment_muB": 0.0, "segregation_energy_eV": -0.05}}, {"form": "in place of Cu, 3.2 Å from the plane", "such_places_per_nm2": 13.55, "r²SCAN": {"site_without_the_guest": {"neighbours": "12 Cu at a mean 2.54 Å", "Voronoi_volume_A3": 11.5}, "guest_to_neighbours_A": {"Cu": [2.59, 2.59, 2.6, 2.61, 2.61, 2.61, 2.64, 2.64, 2.65, 2.66, 2.66, 2.67]}, "guest_Voronoi_volume_A3": 12.8, "largest_move_of_the_host_A": 0.19, "guest_Bader_charge_e": 1.55, "guest_Hirshfeld_moment_muB": 0.0, "segregation_energy_eV": 0.02}}, {"form": "in place of Cu, 1.1 Å from the plane", "such_places_per_nm2": 4.52, "r²SCAN": {"site_without_the_guest": {"neighbours": "9 Cu at a mean 2.55 Å and 3 Ti at a mean 2.75 Å", "Voronoi_volume_A3": 12.3}, "guest_to_neighbours_A": {"Cu": [2.52, 2.53, 2.53, 2.62, 2.62, 2.62, 2.7, 2.7, 2.7], "Ti": [2.92, 2.94, 2.95]}, "guest_Voronoi_volume_A3": 13.6, "largest_move_of_the_host_A": 0.19, "guest_Bader_charge_e": 1.01, "guest_Hirshfeld_moment_muB": 0.0, "segregation_energy_eV": 0.28}}, {"form": "interstitial, 1.4 Å from the plane", "such_places_per_nm2": 4.52, "r²SCAN": {"nearest_site_of_the_clean_cell_A": 1.47, "guest_to_neighbours_A": {"Cu": [2.41, 2.5, 2.5, 2.5, 2.62, 2.63, 2.63], "Ti": [3.06, 3.07, 3.07]}, "guest_Voronoi_volume_A3": 13.9, "largest_move_of_the_host_A": 1.05, "guest_Hirshfeld_moment_muB": 0.0, "segregation_energy_eV": 1.19}}, {"form": "near a site of Cu, whose atom it has pushed into a hole, 1.4 Å from the plane", "such_places_per_nm2": 13.55, "r²SCAN": {"site_without_the_guest": {"neighbours": "9 Cu at a mean 2.54 Å and 2 Ti at a mean 2.81 Å", "Voronoi_volume_A3": 12.5}, "guest_off_that_site_A": 0.91, "guest_to_neighbours_A": {"Cu": [2.42, 2.48, 2.51, 2.53, 2.54, 2.62, 2.66, 2.89, 2.93], "Ti": [2.92, 3.14, 3.2]}, "guest_Voronoi_volume_A3": 13.8, "largest_move_of_the_host_but_for_the_pushed_atom_A": 0.94, "guest_Bader_charge_e": 1.33, "guest_Hirshfeld_moment_muB": 0.0, "segregation_energy_eV": 1.36}}], "lowest_form": {"segregation_energy_eV": {"r²SCAN": -0.05, "PBEsol": -0.01, "RPBE": -0.13}, "agreement": "In RPBE the interface binds the guest. In r²SCAN and PBEsol the value is within 0.05 eV of zero. They span 0.12 eV, or 92% of the largest."}, "cohesion": {"method": "The cell is parted between its two materials by 13 Å of vacuum, with a dipole correction, and relaxed. The change in the work of separation is the guest's energy on the faces less that in its lowest form at the interface (Rice and Wang's measure), so a positive one strengthens it and a negative one embrittles it. This is ideal brittle parting, with no plasticity, and it matters only as far as the guest gathers there. r²SCAN relaxed 4 of the potential's forms on the faces. The two materials stay joined at the cell's second interface.", "lab_check": "This sort missed its lab check, of the sign of a guest's effect on adhesion. With the guest in the lowest form that counted on either face, r²SCAN (in some cases r²SCAN+rVV10) had the right sign in 12 of 13 cases where it lowers a measured adhesion, and in 6 of 11 where it raises one (3 of 11 before we found values on oxides' faces unsound, and stopped counting them). With the guest kept on the wire's face those were 9 of 13 and 9 of 11. Most of the measurements are loose, and a bare face can be far more reactive than a real one.", "doubts": ["Some of these results are doubtful; see the notes after them."], "with_the_guest_on_the_face_of_the_wire": {"form": "in place of Cu, 1.8 Å beneath the outermost plane of the face of Cu", "r²SCAN": {"site_without_the_guest": {"neighbours": "12 Cu at a mean 2.52 Å", "Voronoi_volume_A3": 11.3}, "guest_to_neighbours_A": {"Cu": [2.59, 2.59, 2.59, 2.61, 2.61, 2.61, 2.61, 2.61, 2.61, 2.73, 2.73, 2.73]}, "guest_Voronoi_volume_A3": 12.9, "largest_move_of_the_host_A": 0.33, "guest_Bader_charge_e": 1.58, "guest_Hirshfeld_moment_muB": 0.0, "change_in_work_function_eV": -0.04, "segregation_energy_eV": -0.1}, "PBEsol": {"guest_Hirshfeld_moment_muB": 0.0}, "RPBE": {"guest_Hirshfeld_moment_muB": 0.0}, "change_in_work_of_separation_eV_per_guest": {"r²SCAN": -0.05, "PBEsol": -0.1, "RPBE": 0.04}, "at_this_coverage": {"r²SCAN": {"J_m2": -0.01, "percent_of_the_clean_work": -0.3}}, "agreement": "In PBEsol it lowers the work of separation of the interface. In r²SCAN and RPBE the value is within 0.05 eV of zero. They span 0.14 eV, or 140% of the largest."}, "with_the_guest_on_the_face_of_the_other_material": {"form": "added, 2.1 Å beyond the outermost plane of the face of TiN", "r²SCAN": {"guest_to_neighbours_A": {"Ti": [2.73, 2.73, 2.73], "N": [3.72, 3.72, 3.72]}, "largest_move_of_the_host_A": 0.05, "guest_Bader_charge_e": -0.31, "guest_Hirshfeld_moment_muB": 1.17, "change_in_work_function_eV": -1.09, "segregation_energy_eV": 0.96}, "PBEsol": {"guest_Hirshfeld_moment_muB": 0.74}, "RPBE": {"guest_Hirshfeld_moment_muB": 1.03}, "change_in_work_of_separation_eV_per_guest": {"r²SCAN": 1.01, "PBEsol": 1.2, "RPBE": 1.21}, "at_this_coverage": {"r²SCAN": {"J_m2": 0.24, "percent_of_the_clean_work": 6.7}}, "agreement": "The methods agree on the sign. In r²SCAN, PBEsol and RPBE it raises the work of this parting, which isn't the easiest. They span 0.20 eV, or 17% of the largest."}, "notes_on_the_results": {"doubts": ["In r²SCAN, PBEsol and RPBE, on the faces, the cell without the guest is magnetic, and the guest can change its moments.", "The clean Cu parts more easily within itself, so this isn't where the joint would break, and its own atoms may also gain by staying on the other face."]}}, "structure": {"about": "The lowest form at the interface, relaxed in r²SCAN, in Å, from the guest outwards. The interface is normal to z.", "cell": [[7.585, 4.379, 0.0], [-7.585, 4.379, 0.0], [0.0, 0.0, 24.258]], "atoms": "Hf 0.00 0.00 0.00; Cu 2.55 0.01 0.15; Cu 1.25 0.75 -2.12; Cu -0.10 -1.55 -2.11; Cu -1.39 0.71 -2.11; Cu -1.55 2.13 0.07; Cu 1.19 2.35 0.08; Cu -1.47 -2.20 0.08; Ti -0.87 -0.07 2.50; Cu 1.10 -2.41 0.07; Cu -2.65 -0.03 0.18; Ti 1.70 1.35 2.38; Ti 1.70 -1.48 2.36; Cu 2.38 -1.47 -1.98; Cu -0.12 2.86 -1.98; Cu -2.61 -1.46 -2.00; N 0.85 -0.07 3.58; Ti -0.80 2.86 2.36; Ti -0.80 -3.00 2.37; Cu 3.58 -2.12 0.10; N -1.68 1.42 3.56; Cu 3.63 2.10 0.06; N -1.68 -1.56 3.56; Cu 3.73 0.70 -2.02; Ti -3.33 1.37 2.37; Cu 2.47 2.90 -2.04; Cu 1.20 -0.76 -4.11; Cu -0.07 1.43 -4.11; Ti -3.33 -1.51 2.37; Cu -1.33 -0.77 -4.11; Cu -3.86 0.74 -2.01; N 0.86 2.85 3.53; N 0.86 -2.98 3.52; Ti 4.20 -0.07 2.36; Ti 0.01 1.40 4.77; Ti 0.01 -1.54 4.77; Cu -5.02 -0.01 0.04; Cu 2.50 1.44 -4.12; Cu 5.06 -0.02 0.04; N 3.39 1.40 3.52; Cu -0.06 -2.99 -4.12; Cu -2.62 1.44 -4.12; N 3.39 -1.53 3.52; Ti 2.54 -0.07 4.76; Ti -2.53 -0.07 4.77; N -4.21 -0.07 3.52; Cu 4.93 -1.48 -2.03; Cu 3.71 -0.76 -4.08; Cu 1.19 3.60 -4.08; Cu 2.45 -2.95 -4.06; Cu -1.34 3.61 -4.07; Cu -3.85 -0.75 -4.08; Ti -2.52 2.86 4.75; Ti 2.54 2.85 4.74; N -0.84 -0.06 6.03; Cu -0.05 -0.04 -6.16; Ti -5.91 -0.07 2.36; N 1.70 1.40 6.02; Ti 0.01 4.31 4.75; N 1.70 -1.53 6.02; Cu 5.00 1.43 -4.07; Cu 6.26 0.70 -2.02; Cu 1.22 2.15 -6.15; Cu 2.48 -0.04 -6.15; Cu -1.32 2.15 -6.15; Cu 1.22 -2.24 -6.14; Cu -2.58 -0.04 -6.15; Cu -1.31 -2.24 -6.15; N -0.84 2.86 6.03; Cu -6.40 0.64 -2.01; N -0.84 -2.99 6.03; N 5.91 -0.07 3.51; N -3.37 1.40 6.02; Ti -5.04 1.39 4.74; N -3.37 -1.53 6.02; Ti 5.07 1.39 4.75; Ti 0.84 -0.06 7.29; N 4.22 -0.07 6.02; Cu 7.46 -0.06 0.17; Cu -0.05 4.32 -6.15; Cu 3.76 2.16 -6.15; Cu 3.73 -2.23 -6.15; Ti -1.68 1.40 7.30; Ti -1.68 -1.53 7.30; Ti 0.85 2.85 7.29; Cu 5.00 -0.04 -6.14; Ti 0.85 -2.98 7.29; Cu -5.11 -0.04 -6.13; Ti 3.38 1.40 7.29; Ti 3.38 -1.53 7.29; Cu 1.23 0.68 -8.20; Cu -1.30 0.69 -8.20; Cu -0.03 -1.51 -8.21; Ti -4.22 -0.06 7.29; N -5.89 -0.06 6.02; N 0.00 1.40 8.53; N 0.00 -1.52 8.52; Cu -0.03 2.87 -8.20; Cu 2.50 -1.51 -8.20; Cu -2.55 -1.51 -8.20; N -2.53 -0.06 8.48; N 2.53 -0.06 8.48; Cu 2.50 2.87 -8.20; Cu 3.76 0.69 -8.20; Cu -2.57 2.87 -8.20; Cu -3.83 0.68 -8.20; N -2.53 2.86 8.52; N 2.53 2.86 8.52; Ti 5.90 -0.06 7.29; N 0.00 4.32 8.48; Ti -0.87 -0.06 9.67; Ti 1.70 1.37 9.67; Ti 1.70 -1.49 9.67; N -5.06 1.40 8.53; N 5.06 1.40 8.53; Ti -0.83 2.89 9.67; Ti -0.83 -3.01 9.67; Ti -3.36 1.37 9.67; Ti -3.35 -1.49 9.67; Cu -0.02 1.40 -10.25; Cu 6.28 0.67 -8.20; Cu -1.27 -0.75 -10.26; Cu 1.27 -0.81 -10.25; Cu -6.36 0.68 -8.19; Ti 4.18 -0.06 9.67; Cu 2.48 1.40 -10.25; Cu -2.58 1.40 -10.26; Cu -0.05 -2.98 -10.26; Cu -1.26 3.57 -10.25; Cu 1.25 3.63 -10.25; Cu 3.78 -0.75 -10.25; Cu -3.79 -0.81 -10.25; Ti -5.93 -0.06 9.67; Cu 5.04 1.40 -10.25; Cu -5.07 1.41 -10.25; Cu 0.14 -0.06 11.95; Cu -2.53 -0.06 11.87; Cu 2.53 -0.06 11.87; Cu -1.33 2.01 11.95; Cu -1.33 -2.14 11.95; Cu 1.19 2.24 11.95; Cu 1.20 -2.37 11.95; Cu 0.00 4.32 11.87; Cu 3.73 2.01 11.95; Cu 3.72 -2.14 11.95; Cu -4.92 -0.06 11.95; Cu 5.19 -0.06 11.95"}, "run_times": ["relaxations with the learned potential PET-MAD, which propose the guest's sites, 3 runs (108 to 147 atoms): 149 to 345 s each on 16 vCPUs (AMD EPYC).", "r²SCAN relaxation, 14 runs (108 to 148 atoms): 95 to 3,648 s each on 8 vCPUs (AMD EPYC, Intel Xeon).", "r²SCAN single point, with a search for lower electronic states, in the DFT code, 3 runs (108 to 147 atoms): 36 to 212 s each on one H200.", "r²SCAN single point, with a search for lower electronic states, in the DFT code (108 atoms): 2,333 s on 16 vCPUs (Intel Xeon).", "PBEsol stresses of the perfect crystal, for its lattice, in the DFT code (1 atoms): 4 s on 16 vCPUs (AMD EPYC).", "PBEsol single point, with a search for lower electronic states, in the DFT code, 5 runs (108 to 148 atoms): 22 to 81 s each on one H100.", "PBEsol single point, with a search for lower electronic states, in the DFT code, 3 runs (108 to 147 atoms): 22 to 71 s each on one H200.", "RPBE stresses of the perfect crystal, for its lattice, in the DFT code (1 atoms): 5 s on 16 vCPUs (AMD EPYC).", "RPBE single point, with a search for lower electronic states, in the DFT code, 6 runs (108 to 148 atoms): 25 to 85 s each on one H100.", "r²SCAN single point, with a search for lower electronic states, in the DFT code, 10 runs (147 to 148 atoms): 57 to 235 s each on one H100.", "RPBE single point, with a search for lower electronic states, in the DFT code, 2 runs (147 atoms): 28 to 65 s each on one H200.", "r²SCAN relaxation, 7 runs (147 to 148 atoms): 29 to 54 s each on one H100.", "r²SCAN relaxation, in which at least one calculation stopped for want of memory, 3 runs: 735 to 1,550 s each on 16 vCPUs (Intel Xeon 6975P-C)."]}